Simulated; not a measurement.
{"formula": "LaGa2Al", "space_group": "Ama2", "property": "relaxed structure and formation energy", "method": {"name": "r²SCAN", "program": "dft", "known_error": "On alloys and other crystals with few anions or none in our tests, it missed measured formation enthalpies by 0.05 eV per atom and volumes by 1.5% on average. Its competing phases and elements may have used any of our builds. Put on one zero, their energies agreed within 0.13 meV per atom in nine of ten, but about one magnetic run in fifty ended in another state."}, "notes": ["A learned potential took the relaxation's first steps, and DFT finished it. No distortion of lower symmetry was looked for, except any that an order of spins or orbitals brings, so the crystal may be unstable against one.", "The hull is built from a list of measured and predicted phases of these elements, in the same method. Most of those were relaxed by a learned potential and then loosely by DFT, which in a few left the potential's cell as it was.", "The states at the Fermi level are averaged over about 0.1 eV.", "A label such as Ga1 counts that element's sites, in the structure's order.", "The formation energy is relative to double hcp La, α-Ga and fcc Al."], "values": {"formation_energy_eV_per_atom": -0.6, "energy_above_hull_meV_per_atom": 68, "cohesive_energy_eV_per_atom": 3.9, "band_gap_eV": 0.0, "states_at_fermi_level_per_eV_per_atom": 0.31, "unenhanced_sommerfeld_coefficient_mJ_per_K2_per_mol_of_atoms": 0.73, "density_g_per_cm3": 5.8, "volume_Å3_per_atom": 21.87, "magnetic_order": "none", "dimensions_of_bonding": 3, "is_polar": true, "nearest_neighbours_Å": {"Ga–Al": 2.71, "La–Ga": 3.19}, "neighbours": {"La": "8 Ga at 3.19 to 3.38 Å and 4 Al (2 at 3.25, 1 at 3.36 and 1 at 3.37 Å) [distorted anticuboctahedron]", "Ga1": "3 Al (1 at 2.73 and 2 at 2.75 Å), 3 Ga (1 at 2.77 and 2 at 2.78 Å) and 4 La (2 at 3.19, 1 at 3.35 and 1 at 3.36 Å)", "Ga2": "1 Al at 2.71 Å, 5 Ga (2 at 2.75, 1 at 2.77 and 2 at 2.78 Å) and 4 La (2 at 3.20, 1 at 3.34 and 1 at 3.38 Å)", "Al": "4 Ga (1 at 2.71, 1 at 2.73 and 2 at 2.75 Å), 2 Al at 2.74 Å and 4 La (2 at 3.25, 1 at 3.36 and 1 at 3.37 Å)"}, "lowest_mixture_of_other_formulas": [{"formula": "LaGa2Al2", "space_group": "I4/mmm", "share_of_atoms": 0.625, "formation_energy_eV_per_atom": -0.551, "structure_is_from": "the Materials Project"}, {"formula": "LaGa2", "space_group": "P6/mmm", "share_of_atoms": 0.375, "formation_energy_eV_per_atom": -0.819, "structure_is_from": "the Materials Project"}], "energy_above_that_mixture_meV_per_atom": 52}, "structure": {"cell": {"a": 4.523, "b": 11.584, "c": 6.679}, "sites": [["La", "4b", 0.25, 0.1668, 0], ["Ga", "4b", 0.25, 0.1395, 0.4995], ["Ga", "4b", 0.25, 0.4327, 0.208], ["Al", "4b", 0.25, 0.4336, 0.8019]], "relaxed_in": "r²SCAN", "before_relaxation": {"source": "a calculated one from the Open Quantum Materials Database", "space_group": "Ama2", "cell": {"a": 4.542, "b": 11.591, "c": 6.65}, "sites": [["La", "4b", 0.25, 0.1677, 0], ["Ga", "4b", 0.25, 0.1413, 0.4985], ["Ga", "4b", 0.25, 0.431, 0.2129], ["Al", "4b", 0.25, 0.4331, 0.7959]]}}, "notes_on_the_results": {"notes": ["The crystal lies 68 meV per atom above another structure of this formula, one built by analogy with a form of LaZn₂Al, in space group C2/m. That structure has a formation energy of −0.667 eV per atom and 21.7 Å³ per atom, and is listed with 8 atoms in its primitive cell. On its own mesh of k-points, that structure's gap is zero in r²SCAN.", "No moments survive from a start with parallel spins."]}, "run_times": {"relaxation_and_ground_state": ["The learned potential PET-MAD, first guess at the structure, which DFT may not use (8 atoms): 9 s on 4 vCPUs (AMD EPYC).", "r²SCAN single point, 4 runs (8 atoms): from 17 s (192 k-points, light settings) to 44 s (192 k-points, spin-polarised, light settings) on 4 vCPUs (Intel Xeon), summing to 2.0 min.", "r²SCAN relaxation (8 atoms, 252 k-points, 5 steps): 16 s on 16 vCPUs (Intel Xeon).", "r²SCAN single point with band energies (8 atoms, 240 k-points, bands at 219 k-points): 25 s on 16 vCPUs (Intel Xeon).", "Together these used 19 vCPU-minutes."]}}